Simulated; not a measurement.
{"formula": "GdPd2O4", "space_group": "I4_1/a", "property": "relaxed structure and formation energy", "method": {"name": "r²SCAN", "program": "dft", "known_error": "On oxides and halides in our tests, it missed measured formation enthalpies by 0.07 eV per atom and volumes by 1% on average. Its competing phases and elements may have used one too. Put on one zero, their energies agreed within 0.13 meV per atom in nine of ten, but about one magnetic run in fifty ended in another state."}, "notes": ["A learned potential took the relaxation's first steps, and DFT finished it. No distortion of lower symmetry was looked for, except any that an order of spins or orbitals brings, so the crystal may be unstable against one.", "The hull is built from a list of measured and predicted phases of these elements, in the same method. Most of those were relaxed by a learned potential and then loosely by DFT, which in a few left the potential's cell as it was.", "In our tests the cohesive energies of 22 transition metals missed by 0.4 eV per atom on average, and a compound carries its elements' errors in proportion.", "The states at the Fermi level are averaged over about 0.1 eV.", "Our list of phases has no other structure of this formula, so none was compared.", "Without a U, r²SCAN can turn an insulating oxide or halide with moments into a metal.", "r²SCAN can choose the wrong magnetic order in a metal."], "caution": "Some of these results are doubtful; see the notes after them.", "structure": {"origin_choice": 2, "cell": {"a": 5.789, "c": 10.089}, "sites": [["Gd", "4a", 0, 0.25, 0.125], ["Pd", "8d", 0, 0, 0.5], ["O", "16f", 0.1537, 0.0556, 0.3237]], "relaxed_in": "r²SCAN", "before_relaxation": {"source": "a calculated one from the Materials Project", "space_group": "I4_1/a", "origin_choice": 2, "cell": {"a": 5.791, "c": 10.098}, "sites": [["Gd", "4a", 0, 0.25, 0.125], ["Pd", "8d", 0, 0, 0.5], ["O", "16f", 0.1532, 0.0557, 0.3235]]}}, "values": {"formation_energy_eV_per_atom": -1.763, "energy_above_hull_meV_per_atom": 0, "cohesive_energy_eV_per_atom": 5.13, "band_gap_eV": 0.0, "states_at_fermi_level_per_eV_per_atom": 0.46, "unenhanced_sommerfeld_coefficient_mJ_per_K2_per_mol_of_atoms": 1.07, "density_g_per_cm3": 8.53, "volume_Å3_per_atom": 12.07, "magnetic_order": "antiferromagnetic", "kind_of_order_is_decided_in_this_method": false, "net_moment_μB_per_formula_unit": 0.0, "dimensions_of_bonding": 3, "is_polar": false, "nearest_neighbours_Å": {"Pd–O": 2.0, "Gd–O": 2.36}, "neighbours": {"Gd": "8 O (4 at 2.36 and 4 at 2.46 Å) [distorted GdO₈ triangular dodecahedron]", "Pd": "4 O (2 at 2.00 and 2 at 2.01 Å) and 2 Pd at 2.89 Å [PdO₄ square, angles 84 to 96°]", "O": "2 Pd at 2.00 and 2.01 Å (108° apart) and 2 Gd at 2.36 and 2.46 Å"}, "shortest_distances_of_other_pairs_Å": {"Gd–Pd": 3.47, "Gd–Gd": 3.84}, "lowest_mixture_of_other_formulas": [{"formula": "Gd2Pd2O7", "space_group": "Fd-3m", "share_of_atoms": 0.393, "formation_energy_eV_per_atom": -2.075, "structure_is_by_analogy": true}, {"formula": "Gd2Pd2O5", "space_group": "P4_2/m", "share_of_atoms": 0.321, "formation_energy_eV_per_atom": -2.363, "structure_is_by_analogy": true}, {"formula": "PdO", "space_group": "P4_2/mmc", "share_of_atoms": 0.286, "formation_energy_eV_per_atom": -0.586, "structure_is_from": "the Materials Project"}], "energy_above_that_mixture_meV_per_atom": -20}, "notes_on_the_results": {"notes": ["Through its 8 O, Gd shares edges with 4 Gd and 4 Pd, and corners with 8 Pd. Through its 4 O, Pd shares edges with 2 Gd, and corners with 4 Gd and 4 Pd (Pd–O–Pd 108°).", "The formation energy is relative to ferromagnetic hcp Gd, fcc Pd (ferromagnetic in r²SCAN, unlike the real metal; the moments lower that metal by about 10 meV per Pd atom) and O₂ molecules.", "The relaxed crystal is itself among the listed phases, one from the Materials Project, and the Materials Project or the COD lists a sample in its space group.", "The magnetic order is undecided, since the lowest states are too close to rank with confidence."]}, "run_times": {"relaxation_and_ground_state": ["r²SCAN single point, 5 runs (14 atoms, spin-polarised): from 8 s (4×4×4 k-mesh) to 51 s (576 k-points) on 4 vCPUs, summing to 1.9 min.", "r²SCAN single point, 17 runs (spin-polarised): from 9 s (14 atoms, 6×6×6 k-mesh, light settings) to 54 s (28 atoms, 108 k-points, light settings) on 16 vCPUs (AMD EPYC), summing to 7.0 min.", "r²SCAN relaxation (14 atoms, 245 k-points, spin-polarised, 6 steps): 4 s on one H100 GPU.", "r²SCAN single point with band energies (14 atoms, 576 k-points, bands at 242 k-points, spin-polarised): 34 s on 16 vCPUs (AMD EPYC).", "Together these used 2.1 vCPU-hours and 4 s of an H100."]}}